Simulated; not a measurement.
{"material": "amorphous Sb₃₃Ge₃₂S₃₅", "nominal_atomic_percent": {"Ge": 32.0, "S": 35.0, "Sb": 33.0}, "how_its_cells_were_made": "A learned potential (a NEP) cooled 6 melts of about 100 atoms (starting temperature 1200 K) at 0.7 K/ps, under 0.3 GPa, and another, PET-MAD, annealed them. VASP, in r²SCAN+rVV10 without spin, then relaxed each glass's atoms and volume at 0 K. The melts were cooled under a load, which was chosen to bring six trial glasses near their measured densities. So fast a quench leaves more disorder than a real glass has, and the composition may really crystallise or unmix.", "cell": "Number 1 of 6. One cell's values scatter about the glass's.", "atoms_in_the_cell": {"Ge": 31, "S": 34, "Sb": 32}, "structure": {"method": "A learned potential's quench, last relaxed in r²SCAN+rVV10 by our DFT code.", "cubic_cell_side_angstrom": 13.749, "positions_angstrom": {"Ge": [[3.78, 8.14, 12.49], [1.43, 1.62, 7.78], [8.21, 7.49, 13.15], [9.48, 5.67, 1.73], [3.16, 10.82, 0.58], [8.56, 10.12, 13.26], [0.7, 9.93, 12.0], [3.39, 3.22, 7.98], [0.4, 5.1, 1.22], [10.5, 10.5, 1.11], [7.63, 6.92, 10.73], [6.54, 1.49, 9.5], [9.99, 13.01, 10.47], [8.17, 0.89, 6.01], [11.6, 2.24, 6.62], [10.3, 8.17, 6.34], [5.52, 10.92, 8.27], [8.62, 12.51, 3.33], [1.51, 3.75, 10.61], [11.33, 7.44, 12.11], [8.18, 2.91, 10.8], [5.62, 12.2, 2.85], [8.07, 8.76, 7.23], [12.14, 0.1, 9.5], [4.56, 9.81, 5.45], [3.51, 4.24, 3.57], [12.92, 10.2, 0.34], [2.06, 2.14, 1.42], [6.42, 6.82, 4.31], [0.11, 4.57, 12.53], [0.81, 1.43, 12.02]], "S": [[9.59, 2.02, 7.58], [4.34, 8.88, 10.48], [5.6, 4.62, 4.28], [12.52, 7.93, 0.33], [4.56, 12.58, 0.9], [3.75, 3.47, 10.23], [1.59, 7.95, 12.8], [9.54, 12.8, 5.34], [7.33, 10.7, 2.85], [12.5, 12.42, 7.62], [1.1, 0.97, 5.65], [2.53, 11.27, 12.21], [1.93, 4.76, 5.12], [6.66, 6.97, 7.04], [13.72, 13.21, 11.02], [10.48, 9.07, 2.92], [12.74, 5.92, 11.11], [4.57, 6.09, 12.38], [4.4, 8.05, 4.14], [6.9, 0.26, 3.15], [7.3, 6.47, 1.21], [12.7, 2.63, 12.62], [3.6, 9.52, 7.44], [10.44, 12.6, 2.01], [7.01, 3.81, 12.48], [0.21, 3.1, 2.24], [8.42, 2.58, 4.42], [3.05, 3.51, 13.73], [3.5, 1.98, 3.14], [9.91, 5.88, 13.07], [9.54, 3.38, 1.25], [1.52, 0.34, 0.26], [6.73, 10.39, 6.2], [4.68, 9.15, 0.5]], "Sb": [[1.16, 11.23, 7.4], [10.32, 10.34, 11.08], [0.28, 8.48, 5.74], [5.62, 2.11, 7.01], [12.47, 6.71, 2.55], [3.38, 5.69, 6.91], [11.6, 9.98, 4.94], [0.45, 9.11, 9.3], [4.63, 0.8, 11.27], [7.76, 12.92, 9.04], [7.85, 9.45, 9.81], [5.92, 1.96, 13.64], [3.03, 5.61, 1.31], [1.3, 7.93, 3.11], [12.59, 13.72, 5.46], [8.01, 4.76, 7.22], [13.11, 6.09, 7.18], [11.93, 4.2, 4.8], [6.29, 12.13, 11.39], [12.95, 2.61, 8.88], [9.41, 5.13, 9.72], [9.79, 1.24, 12.2], [2.5, 13.22, 9.04], [10.47, 2.24, 3.16], [5.06, 6.53, 9.98], [3.51, 12.08, 4.51], [7.76, 13.48, 13.44], [9.6, 5.81, 5.09], [11.5, 7.88, 8.74], [1.52, 6.13, 9.06], [4.51, 13.18, 7.0], [0.99, 10.68, 2.29]]}}, "density": {"method": "The volume that VASP's r²SCAN+rVV10 gave after the learned potential's quench.", "known_error": "It was about 4% under the measured density in 32 chalcogenide glasses and films.", "g_per_cm3": 4.62}, "thermal_conductivity": {"method": "Calculated by the harmonic theory of Allen and Feldman, in r²SCAN+rVV10 without spin, by our plane-wave PAW DFT code. That relaxed the cell's atoms again at its volume, to 0.003 eV/Å, and found its force constants by perturbation theory, at 300 eV and Γ. They were interpolated to 4×4×4 wavevectors. The long-ranged forces of the Born charges are left out in this cell, where the filled and empty levels at that k-point, which may be a defect's, lie within 0.5 eV, and the levels there are smeared by 0.05 eV. A mode's diffusivity sums its couplings to the others by the heat flux, and we gave that sum's delta function a Gaussian's standard deviation of 0.49 meV, which is four spacings of the lower half of the modes. The modes have Bose–Einstein statistics, and the structure is frozen at every temperature. Anharmonicity, the long free paths of sound waves, any electrons' heat and a film's interfaces are left out.", "known_error": "It usually reads low, and it failed its check on changes. For about 35 chalcogenide glasses and films at room temperature, it gave a median of about 0.75 of the measured value, and 0.6 to 1.15 for eight in ten. Most bulk selenides read about 0.7, as did Ge₂Sb₂Te₅, the best-measured film, while one laboratory's films and two Te-rich glasses mostly read high. It followed the changes among bulk Ge–Ga–Se glasses, but among like tellurides it did worse than assuming none. Other temperatures are unchecked, and many such glasses soften or crystallise below 600 K.", "at_300_k_w_per_m_k": 0.17, "along_x_y_and_z_at_300_k_w_per_m_k": [0.171, 0.16, 0.18], "by_temperature_w_per_m_k": {"100 K": 0.151, "150 K": 0.162, "200 K": 0.166, "250 K": 0.169, "300 K": 0.17, "400 K": 0.172, "500 K": 0.172, "600 K": 0.173}}, "run_times": ["r²SCAN+rVV10 relaxation, perturbation theory and Allen–Feldman sums in our DFT code (97 atoms): 588 s on 16 vCPUs (AMD EPYC)."]}